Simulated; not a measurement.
{"material": "amorphous PrTaO₄ on GaN", "family": "amorphous insulators on GaN and silicon carbide", "design": {"channel": "GaN", "host": "Pr", "guest": "Ta", "share": 0.5, "nitrogen": 0}, "what": "one periodic stack of amorphous PrTaO₄ and GaN(0001), with two interfaces", "formula": "Ga120Pr17Ta17H18N120O77", "method": "Quenched from the melt with the learned potential PET-MAD, and partly relaxed in r²SCAN (our DFT code) with the channel's inner planes held. The barriers use this stack's line-up, HSE06 edges for the channel, and dielectric-dependent PBE0 edges for the vibrating glass. The channel is two mirrored halves, whose backs are capped with hydrogen and face each other across a gap.", "check_against_measurements": {"summary": "Barriers for holes were compared with 18 photoemission values from three groups, mostly of simple oxides on GaN. A change of insulator within one group's values was 0.63 eV off, against 1.03 eV for predicting no change, but among the metal oxides alone it was hardly better than predicting no change. Barriers for electrons failed the same check (1.6 eV off, no better than no change), and oxynitrides, the interface's own dipole and the other properties are unchecked.", "properties": {"barrier for holes": {"bar": "missed, with an error in a change of 0.63 eV, where 0.5 was allowed and predicting no change gives 1.03", "least_change_taken_as_resolved": "0.65 eV"}}, "failed": {"barrier for electrons": "an error in a change of 1.63 eV, against a bar of 0.50 and 1.60 for predicting no change"}}, "known_limit": "Against 12 measured cases on GaN and SiC, ten of this method's conduction edges were within about 0.8 eV, as often high as low. MgO's was about 3 eV too low, and that of an oxide of Al and Ti 1.5 eV too high. So a change in the barrier for electrons between insulators was no better than predicting none. Where our DFT code holds a lanthanide's 4f shell in the core, it uses pslibrary's PAW files with an added f projector. That projector was set by agreement with VASP, so a repeat in VASP isn't wholly independent.", "caveats": ["The learned potential treated Pr as La. DFT has Pr with its 4f shell in the core, so the edges leave out any 4f levels.", "By our own rule, a cell is partly crystallised if its cations' strongest Bragg peak is over half a perfect crystal's. Glassy ones have 0.15 to 0.4 of it, and some lie between.", "The hybrid's gaps of these glasses can miss those of real films by about 2 eV either way. Silica's is 9.9 eV against a measured 8.9 (Afanas'ev and Stesmans, 2000), and MgO's barriers on GaN are 2.3 eV for holes and 0.1 for electrons, against a measured 1.2 and 2.8 (Supardan and colleagues, 2019)."], "against_photoemission": "This very pair wasn't compared. In the check's Ta₂O₅ on GaN, the insulator's conduction edge over the channel's valence edge is 0.78 eV above one group's measured value, and the barrier for holes is 0.44 eV above one group's measured value. This design may miss by another amount.", "quench_ps": 13.8, "partly_crystallised": false, "strongest_bragg_peak_of_the_cations": 0.21, "barriers_ev": {"electrons": 2.822, "holes": -0.014}, "r2scan_gap_at_one_k_point_ev": 1.737, "largest_force_left_ev_angstrom": 0.221, "structure_from_learned_potential": {"lattice_angstrom": [[9.567, 5.524, 0.0], [-9.567, 5.524, 0.0], [0.0, 0.0, 47.305]], "sites_fractional": [["Ga", 0.9925, 0.5021, 0.5925], ["Ga", 0.1644, 0.8297, 0.5912], ["Ga", 0.9982, 0.996, 0.5917], ["Ga", 0.1613, 0.3336, 0.5915], ["Ga", 0.3272, 0.6619, 0.5956], ["Ga", 0.3304, 0.1626, 0.5914], ["Ga", 0.4928, 0.4943, 0.5922], ["Ga", 0.6631, 0.8317, 0.5857], ["Ga", 0.4995, 0.001, 0.5937], ["Ga", 0.6651, 0.3327, 0.5934], ["Ga", 0.8318, 0.6651, 0.5934], ["Ga", 0.8317, 0.1657, 0.5927], ["N", 0.1648, 0.6641, 0.5793], ["N", 0.3333, 0.9983, 0.5793], ["N", 0.1634, 0.1659, 0.5793], ["N", 0.3295, 0.4988, 0.5792], ["N", 0.495, 0.8312, 0.5805], ["N", 0.4975, 0.33, 0.5794], ["N", 0.6617, 0.6629, 0.5802], ["N", 0.8318, 0.9978, 0.5788], ["N", 0.6658, 0.1661, 0.5801], ["N", 0.8263, 0.499, 0.5784], ["N", 0.9962, 0.8299, 0.5789], ["N", 0.9958, 0.334, 0.5797], ["Ga", 0.1665, 0.6659, 0.5382], ["Ga", 0.3335, 0.9998, 0.5379], ["Ga", 0.1667, 0.167, 0.5378], ["Ga", 0.3328, 0.5004, 0.5381], ["Ga", 0.4968, 0.8328, 0.5379], ["Ga", 0.5003, 0.3328, 0.538], ["Ga", 0.6665, 0.6644, 0.5375], ["Ga", 0.8348, 0.0014, 0.537], ["Ga", 0.6666, 0.167, 0.5384], ["Ga", 0.8325, 0.4996, 0.5378], ["Ga", 0.9994, 0.8324, 0.5378], ["Ga", 0.9996, 0.334, 0.5381], ["N", 0.0, 0.5, 0.5247], ["N", 0.1667, 0.8333, 0.5247], ["N", 0.0, 0.0, 0.5247], ["N", 0.1667, 0.3333, 0.5247], ["N", 0.3333, 0.6667, 0.5247], ["N", 0.3333, 0.1667, 0.5247], ["N", 0.5, 0.5, 0.5247], ["N", 0.6667, 0.8333, 0.5247], ["N", 0.5, 0.0, 0.5247], ["N", 0.6667, 0.3333, 0.5247], ["N", 0.8333, 0.6667, 0.5247], ["N", 0.8333, 0.1667, 0.5247], ["Ga", 0.0, 0.5, 0.4833], ["Ga", 0.1667, 0.8333, 0.4833], ["Ga", 0.0, 0.0, 0.4833], ["Ga", 0.1667, 0.3333, 0.4833], ["Ga", 0.3333, 0.6667, 0.4833], ["Ga", 0.3333, 0.1667, 0.4833], ["Ga", 0.5, 0.5, 0.4833], ["Ga", 0.6667, 0.8333, 0.4833], ["Ga", 0.5, 0.0, 0.4833], ["Ga", 0.6667, 0.3333, 0.4833], ["Ga", 0.8333, 0.6667, 0.4833], ["Ga", 0.8333, 0.1667, 0.4833], ["N", 0.1667, 0.6667, 0.4698], ["N", 0.3333, 1.0, 0.4698], ["N", 0.1667, 0.1667, 0.4698], ["N", 0.3333, 0.5, 0.4698], ["N", 0.5, 0.8333, 0.4698], ["N", 0.5, 0.3333, 0.4698], ["N", 0.6667, 0.6667, 0.4698], ["N", 0.8333, 1.0, 0.4698], ["N", 0.6667, 0.1667, 0.4698], ["N", 0.8333, 0.5, 0.4698], ["N", 0.0, 0.8333, 0.4698], ["N", 1.0, 0.3333, 0.4698], ["Ga", 0.1667, 0.6667, 0.4284], ["Ga", 0.3333, 1.0, 0.4284], ["Ga", 0.1667, 0.1667, 0.4284], ["Ga", 0.3333, 0.5, 0.4284], ["Ga", 0.5, 0.8333, 0.4284], ["Ga", 0.5, 0.3333, 0.4284], ["Ga", 0.6667, 0.6667, 0.4284], ["Ga", 0.8333, 1.0, 0.4284], ["Ga", 0.6667, 0.1667, 0.4284], ["Ga", 0.8333, 0.5, 0.4284], ["Ga", 0.0, 0.8333, 0.4284], ["Ga", 1.0, 0.3333, 0.4284], ["N", 0.0, 0.5, 0.4149], ["N", 0.1667, 0.8333, 0.4149], ["N", 0.0, 0.0, 0.4149], ["N", 0.1667, 0.3333, 0.4149], ["N", 0.3333, 0.6667, 0.4149], ["N", 0.3333, 0.1667, 0.4149], ["N", 0.5, 0.5, 0.4149], ["N", 0.6667, 0.8333, 0.4149], ["N", 0.5, 0.0, 0.4149], ["N", 0.6667, 0.3333, 0.4149], ["N", 0.8333, 0.6667, 0.4149], ["N", 0.8333, 0.1667, 0.4149], ["Ga", 0.0, 0.5, 0.3735], ["Ga", 0.1667, 0.8333, 0.3735], ["Ga", 0.0, 0.0, 0.3735], ["Ga", 0.1667, 0.3333, 0.3735], ["Ga", 0.3333, 0.6667, 0.3735], ["Ga", 0.3333, 0.1667, 0.3735], ["Ga", 0.5, 0.5, 0.3735], ["Ga", 0.6667, 0.8333, 0.3735], ["Ga", 0.5, 0.0, 0.3735], ["Ga", 0.6667, 0.3333, 0.3735], ["Ga", 0.8333, 0.6667, 0.3735], ["Ga", 0.8333, 0.1667, 0.3735], ["N", 0.1667, 0.6667, 0.36], ["N", 0.3333, 1.0, 0.36], ["N", 0.1667, 0.1667, 0.36], ["N", 0.3333, 0.5, 0.36], ["N", 0.5, 0.8333, 0.36], ["N", 0.5, 0.3333, 0.36], ["N", 0.6667, 0.6667, 0.36], ["N", 0.8333, 1.0, 0.36], ["N", 0.6667, 0.1667, 0.36], ["N", 0.8333, 0.5, 0.36], ["N", 0.0, 0.8333, 0.36], ["N", 1.0, 0.3333, 0.36], ["H", 0.3333, 1.0, 0.3384], ["H", 0.1667, 0.1667, 0.3384], ["H", 0.3333, 0.5, 0.3384], ["H", 0.5, 0.8333, 0.3384], ["H", 0.6667, 0.6667, 0.3384], ["H", 0.6667, 0.1667, 0.3384], ["H", 0.8333, 0.5, 0.3384], ["H", 0.0, 0.8333, 0.3384], ["H", 1.0, 0.3333, 0.3384], ["Ga", 0.0005, 0.5015, 0.0011], ["Ga", 0.1664, 0.8351, 0.0021], ["Ga", 0.0038, 0.002, 0.0], ["Ga", 0.1686, 0.3305, 0.0002], ["Ga", 0.3332, 0.6679, 0.0014], ["Ga", 0.3331, 0.1663, 0.0013], ["Ga", 0.4967, 0.5011, 0.0002], ["Ga", 0.669, 0.8316, 0.0012], ["Ga", 0.4958, 0.9934, 0.0024], ["Ga", 0.6624, 0.3256, 0.0003], ["Ga", 0.8342, 0.6661, 0.0002], ["Ga", 0.8371, 0.1663, 0.0], ["N", 0.1672, 0.6684, 0.0143], ["N", 0.3338, 0.0001, 0.0148], ["N", 0.1672, 0.1659, 0.0145], ["N", 0.3303, 0.4997, 0.014], ["N", 0.5021, 0.8304, 0.0144], ["N", 0.5002, 0.3342, 0.0129], ["N", 0.6667, 0.6633, 0.0137], ["N", 0.8365, 0.0015, 0.0134], ["N", 0.6675, 0.1616, 0.0134], ["N", 0.8285, 0.4954, 0.013], ["N", 0.9983, 0.8333, 0.0142], ["N", 0.0011, 0.3336, 0.0127], ["Ga", 0.167, 0.667, 0.0554], ["Ga", 0.3333, 0.0001, 0.0557], ["Ga", 0.1665, 0.1665, 0.0553], ["Ga", 0.3329, 0.4998, 0.0551], ["Ga", 0.5005, 0.8326, 0.0556], ["Ga", 0.5002, 0.3338, 0.0548], ["Ga", 0.6667, 0.6659, 0.055], ["Ga", 0.8342, 0.0005, 0.0549], ["Ga", 0.6674, 0.1663, 0.0551], ["Ga", 0.8325, 0.4996, 0.0548], ["Ga", 0.9995, 0.8336, 0.0552], ["Ga", 0.0004, 0.3333, 0.0547], ["N", 0.0, 0.5, 0.0684], ["N", 0.1667, 0.8333, 0.0684], ["N", 0.0, 0.0, 0.0684], ["N", 0.1667, 0.3333, 0.0684], ["N", 0.3333, 0.6667, 0.0684], ["N", 0.3333, 0.1667, 0.0684], ["N", 0.5, 0.5, 0.0684], ["N", 0.6667, 0.8333, 0.0684], ["N", 0.5, 0.0, 0.0684], ["N", 0.6667, 0.3333, 0.0684], ["N", 0.8333, 0.6667, 0.0684], ["N", 0.8333, 0.1667, 0.0684], ["Ga", 0.0, 0.5, 0.1098], ["Ga", 0.1667, 0.8333, 0.1098], ["Ga", 0.0, 0.0, 0.1098], ["Ga", 0.1667, 0.3333, 0.1098], ["Ga", 0.3333, 0.6667, 0.1098], ["Ga", 0.3333, 0.1667, 0.1098], ["Ga", 0.5, 0.5, 0.1098], ["Ga", 0.6667, 0.8333, 0.1098], ["Ga", 0.5, 0.0, 0.1098], ["Ga", 0.6667, 0.3333, 0.1098], ["Ga", 0.8333, 0.6667, 0.1098], ["Ga", 0.8333, 0.1667, 0.1098], ["N", 0.1667, 0.6667, 0.1233], ["N", 0.3333, 1.0, 0.1233], ["N", 0.1667, 0.1667, 0.1233], ["N", 0.3333, 0.5, 0.1233], ["N", 0.5, 0.8333, 0.1233], ["N", 0.5, 0.3333, 0.1233], ["N", 0.6667, 0.6667, 0.1233], ["N", 0.8333, 1.0, 0.1233], ["N", 0.6667, 0.1667, 0.1233], ["N", 0.8333, 0.5, 0.1233], ["N", 0.0, 0.8333, 0.1233], ["N", 1.0, 0.3333, 0.1233], ["Ga", 0.1667, 0.6667, 0.1647], ["Ga", 0.3333, 1.0, 0.1647], ["Ga", 0.1667, 0.1667, 0.1647], ["Ga", 0.3333, 0.5, 0.1647], ["Ga", 0.5, 0.8333, 0.1647], ["Ga", 0.5, 0.3333, 0.1647], ["Ga", 0.6667, 0.6667, 0.1647], ["Ga", 0.8333, 1.0, 0.1647], ["Ga", 0.6667, 0.1667, 0.1647], ["Ga", 0.8333, 0.5, 0.1647], ["Ga", 0.0, 0.8333, 0.1647], ["Ga", 1.0, 0.3333, 0.1647], ["N", 0.0, 0.5, 0.1782], ["N", 0.1667, 0.8333, 0.1782], ["N", 0.0, 0.0, 0.1782], ["N", 0.1667, 0.3333, 0.1782], ["N", 0.3333, 0.6667, 0.1782], ["N", 0.3333, 0.1667, 0.1782], ["N", 0.5, 0.5, 0.1782], ["N", 0.6667, 0.8333, 0.1782], ["N", 0.5, 0.0, 0.1782], ["N", 0.6667, 0.3333, 0.1782], ["N", 0.8333, 0.6667, 0.1782], ["N", 0.8333, 0.1667, 0.1782], ["Ga", 0.0, 0.5, 0.2196], ["Ga", 0.1667, 0.8333, 0.2196], ["Ga", 0.0, 0.0, 0.2196], ["Ga", 0.1667, 0.3333, 0.2196], ["Ga", 0.3333, 0.6667, 0.2196], ["Ga", 0.3333, 0.1667, 0.2196], ["Ga", 0.5, 0.5, 0.2196], ["Ga", 0.6667, 0.8333, 0.2196], ["Ga", 0.5, 0.0, 0.2196], ["Ga", 0.6667, 0.3333, 0.2196], ["Ga", 0.8333, 0.6667, 0.2196], ["Ga", 0.8333, 0.1667, 0.2196], ["N", 0.1667, 0.6667, 0.2331], ["N", 0.3333, 1.0, 0.2331], ["N", 0.1667, 0.1667, 0.2331], ["N", 0.3333, 0.5, 0.2331], ["N", 0.5, 0.8333, 0.2331], ["N", 0.5, 0.3333, 0.2331], ["N", 0.6667, 0.6667, 0.2331], ["N", 0.8333, 1.0, 0.2331], ["N", 0.6667, 0.1667, 0.2331], ["N", 0.8333, 0.5, 0.2331], ["N", 0.0, 0.8333, 0.2331], ["N", 1.0, 0.3333, 0.2331], ["H", 0.3333, 1.0, 0.2547], ["H", 0.1667, 0.1667, 0.2547], ["H", 0.3333, 0.5, 0.2547], ["H", 0.5, 0.8333, 0.2547], ["H", 0.6667, 0.6667, 0.2547], ["H", 0.6667, 0.1667, 0.2547], ["H", 0.8333, 0.5, 0.2547], ["H", 0.0, 0.8333, 0.2547], ["H", 1.0, 0.3333, 0.2547], ["O", 0.2057, 0.0219, 0.8551], ["Ta", 0.3809, 0.8236, 0.9312], ["O", 0.4015, 0.4342, 0.9104], ["O", 0.5114, 0.0124, 0.6324], ["Ta", 0.3714, 0.1011, 0.833], ["Ta", 0.3614, 0.9888, 0.7708], ["O", 0.0344, 0.0074, 0.7363], ["O", 0.3175, 0.143, 0.9628], ["Ta", 0.1365, 0.9546, 0.6559], ["O", 0.5106, 0.6445, 0.8147], ["O", 0.7324, 0.8826, 0.7926], ["O", 0.6699, 0.3457, 0.6326], ["Ta", 0.3065, 0.3108, 0.6488], ["O", 0.5683, 0.6963, 0.7275], ["Pr", 0.5083, 0.762, 0.768], ["O", 0.6288, 0.4731, 0.7909], ["O", 0.1514, 0.8962, 0.7743], ["Pr", 0.4595, 0.5232, 0.8629], ["Pr", 0.7215, 0.0856, 0.8712], ["O", 0.1335, 0.1886, 0.8037], ["O", 0.3122, 0.1571, 0.6315], ["O", 0.0387, 0.348, 0.7421], ["O", 0.8457, 0.3119, 0.8539], ["Pr", 0.1289, 0.52, 0.661], ["O", 0.0152, 0.8252, 0.68], ["O", 0.9655, 0.5101, 0.6303], ["Ta", 0.6864, 0.8088, 0.8298], ["O", 0.018, 0.8486, 0.92], ["O", 0.9748, 0.8132, 0.8189], ["O", 0.699, 0.8301, 0.9632], ["O", 0.3267, 0.9725, 0.919], ["Ta", 0.7875, 0.5015, 0.6545], ["O", 0.2842, 0.5302, 0.7699], ["Pr", 0.0484, 0.4697, 0.8787], ["O", 0.8651, 0.005, 0.9188], ["O", 0.3092, 0.0015, 0.6772], ["Ta", 0.1639, 0.5552, 0.7449], ["O", 0.8613, 0.7114, 0.7577], ["O", 0.3498, 0.0523, 0.7349], ["O", 0.5654, 0.9611, 0.9163], ["Ta", 0.2002, 0.0118, 0.9369], ["O", 0.7958, 0.9407, 0.6755], ["Pr", 0.3651, 0.3767, 0.7905], ["O", 0.9744, 0.2211, 0.8926], ["Ta", 0.4828, 0.005, 0.6711], ["O", 0.1599, 0.8436, 0.6296], ["Ta", 0.7852, 0.5263, 0.7686], ["O", 0.9773, 0.2444, 0.6842], ["Pr", 0.9777, 0.9659, 0.7854], ["O", 0.3381, 0.6801, 0.9619], ["O", 0.1782, 0.3219, 0.9613], ["O", 0.183, 0.7076, 0.9178], ["Ta", 0.0322, 0.1958, 0.9284], ["O", 0.7071, 0.235, 0.9103], ["O", 0.1317, 0.1271, 0.6722], ["Pr", 0.5929, 0.703, 0.685], ["O", 0.4564, 0.4593, 0.6308], ["O", 0.329, 0.9249, 0.8147], ["Ta", 0.0143, 0.6679, 0.9374], ["O", 0.5838, 0.8621, 0.8519], ["O", 0.8378, 0.1696, 0.9582], ["O", 0.4019, 0.6784, 0.9126], ["O", 0.1581, 0.1424, 0.9144], ["O", 0.017, 0.0125, 0.9605], ["Pr", 0.7157, 0.4074, 0.8392], ["Pr", 0.6381, 0.454, 0.9226], ["O", 0.6629, 0.5039, 0.681], ["O", 0.8908, 0.5543, 0.9103], ["O", 0.2171, 0.4291, 0.8559], ["O", 0.3843, 0.2897, 0.8377], ["O", 0.638, 0.2753, 0.9615], ["O", 0.1569, 0.3263, 0.6326], ["O", 0.0018, 0.9903, 0.631], ["Pr", 0.1416, 0.2265, 0.7215], ["O", 0.2222, 0.5746, 0.7081], ["Pr", 0.8447, 0.3157, 0.7167], ["O", 0.8154, 0.6556, 0.6322], ["Pr", 0.0739, 0.8213, 0.7288], ["O", 0.613, 0.1628, 0.6911], ["O", 0.5424, 0.15, 0.8491], ["Pr", 0.4924, 0.2869, 0.715], ["O", 0.1414, 0.4136, 0.9208], ["O", 0.484, 0.8526, 0.684], ["O", 0.4894, 0.9745, 0.9631], ["O", 0.4053, 0.1592, 0.7921], ["Pr", 0.9474, 0.7968, 0.8665], ["Pr", 0.1189, 0.1877, 0.8513], ["O", 0.3537, 0.3691, 0.6855], ["O", 0.8572, 0.6859, 0.9606], ["Ta", 0.8296, 0.8387, 0.9373], ["Ta", 0.3299, 0.5042, 0.9364], ["O", 0.1616, 0.8475, 0.9628], ["O", 0.8656, 0.9709, 0.8468], ["O", 0.0146, 0.6357, 0.8541], ["O", 0.6078, 0.4303, 0.8782], ["O", 0.7157, 0.6731, 0.849], ["O", 0.3121, 0.6433, 0.6334], ["O", 0.8459, 0.1381, 0.6304], ["O", 0.7277, 0.7044, 0.9111], ["O", 0.9039, 0.4803, 0.6826], ["Ta", 0.9341, 0.0936, 0.6587], ["Ta", 0.6612, 0.1337, 0.9422], ["O", 0.3533, 0.3168, 0.7442], ["O", 0.473, 0.5089, 0.9618], ["O", 0.6992, 0.3808, 0.7407], ["O", 0.9893, 0.5619, 0.7441], ["O", 0.8827, 0.5018, 0.7981], ["Pr", 0.1024, 0.7152, 0.8091], ["O", 0.2655, 0.7557, 0.7573], ["O", 0.5248, 0.9821, 0.7676], ["O", 0.0023, 0.5359, 0.9633]]}, "structure_after_r2scan": {"lattice_angstrom": [[9.567, 5.524, 0.0], [-9.567, 5.524, 0.0], [0.0, 0.0, 47.305]], "sites_fractional": [["Ga", 0.9957, 0.5044, 0.5928], ["Ga", 0.1662, 0.8316, 0.5917], ["Ga", 0.0011, 0.9971, 0.5929], ["Ga", 0.1648, 0.3346, 0.5924], ["Ga", 0.3276, 0.6626, 0.5958], ["Ga", 0.334, 0.1638, 0.5922], ["Ga", 0.4952, 0.4956, 0.5922], ["Ga", 0.6652, 0.8331, 0.5865], ["Ga", 0.5019, 0.0028, 0.5943], ["Ga", 0.6677, 0.335, 0.5939], ["Ga", 0.8352, 0.6669, 0.5935], ["Ga", 0.8346, 0.1679, 0.5936], ["N", 0.1663, 0.6666, 0.579], ["N", 0.3359, 0.9997, 0.5793], ["N", 0.1663, 0.1668, 0.5796], ["N", 0.3314, 0.4996, 0.5791], ["N", 0.4972, 0.8327, 0.5806], ["N", 0.4999, 0.3309, 0.5793], ["N", 0.6641, 0.6646, 0.5801], ["N", 0.8344, 0.9993, 0.5793], ["N", 0.6688, 0.168, 0.5803], ["N", 0.8286, 0.5003, 0.5783], ["N", 0.9984, 0.8322, 0.5788], ["N", 0.9992, 0.3355, 0.5799], ["Ga", 0.1666, 0.6663, 0.5384], ["Ga", 0.3338, 0.0001, 0.5383], ["Ga", 0.167, 0.1672, 0.5383], ["Ga", 0.3327, 0.5003, 0.5384], ["Ga", 0.497, 0.8329, 0.5383], ["Ga", 0.5005, 0.3327, 0.5383], ["Ga", 0.6667, 0.6646, 0.5379], ["Ga", 0.8353, 0.0016, 0.5376], ["Ga", 0.6671, 0.1674, 0.5389], ["Ga", 0.8327, 0.4998, 0.5381], ["Ga", 0.9997, 0.8328, 0.5381], ["Ga", 0.0002, 0.3344, 0.5386], ["N", 0.0, 0.5, 0.5247], ["N", 0.1667, 0.8333, 0.5247], ["N", 0.0, 0.0, 0.5247], ["N", 0.1667, 0.3333, 0.5247], ["N", 0.3333, 0.6667, 0.5247], ["N", 0.3333, 0.1667, 0.5247], ["N", 0.5, 0.5, 0.5247], ["N", 0.6667, 0.8333, 0.5247], ["N", 0.5, 0.0, 0.5247], ["N", 0.6667, 0.3333, 0.5247], ["N", 0.8333, 0.6667, 0.5247], ["N", 0.8333, 0.1667, 0.5247], ["Ga", 0.0, 0.5, 0.4833], ["Ga", 0.1667, 0.8333, 0.4833], ["Ga", 0.0, 0.0, 0.4833], ["Ga", 0.1667, 0.3333, 0.4833], ["Ga", 0.3333, 0.6667, 0.4833], ["Ga", 0.3333, 0.1667, 0.4833], ["Ga", 0.5, 0.5, 0.4833], ["Ga", 0.6667, 0.8333, 0.4833], ["Ga", 0.5, 0.0, 0.4833], ["Ga", 0.6667, 0.3333, 0.4833], ["Ga", 0.8333, 0.6667, 0.4833], ["Ga", 0.8333, 0.1667, 0.4833], ["N", 0.1667, 0.6667, 0.4698], ["N", 0.3333, 1.0, 0.4698], ["N", 0.1667, 0.1667, 0.4698], ["N", 0.3333, 0.5, 0.4698], ["N", 0.5, 0.8333, 0.4698], ["N", 0.5, 0.3333, 0.4698], ["N", 0.6667, 0.6667, 0.4698], ["N", 0.8333, 1.0, 0.4698], ["N", 0.6667, 0.1667, 0.4698], ["N", 0.8333, 0.5, 0.4698], ["N", 0.0, 0.8333, 0.4698], ["N", 1.0, 0.3333, 0.4698], ["Ga", 0.1667, 0.6667, 0.4284], ["Ga", 0.3333, 1.0, 0.4284], ["Ga", 0.1667, 0.1667, 0.4284], ["Ga", 0.3333, 0.5, 0.4284], ["Ga", 0.5, 0.8333, 0.4284], ["Ga", 0.5, 0.3333, 0.4284], ["Ga", 0.6667, 0.6667, 0.4284], ["Ga", 0.8333, 1.0, 0.4284], ["Ga", 0.6667, 0.1667, 0.4284], ["Ga", 0.8333, 0.5, 0.4284], ["Ga", 0.0, 0.8333, 0.4284], ["Ga", 1.0, 0.3333, 0.4284], ["N", 0.0, 0.5, 0.4149], ["N", 0.1667, 0.8333, 0.4149], ["N", 0.0, 0.0, 0.4149], ["N", 0.1667, 0.3333, 0.4149], ["N", 0.3333, 0.6667, 0.4149], ["N", 0.3333, 0.1667, 0.4149], ["N", 0.5, 0.5, 0.4149], ["N", 0.6667, 0.8333, 0.4149], ["N", 0.5, 0.0, 0.4149], ["N", 0.6667, 0.3333, 0.4149], ["N", 0.8333, 0.6667, 0.4149], ["N", 0.8333, 0.1667, 0.4149], ["Ga", 0.0, 0.5, 0.3735], ["Ga", 0.1667, 0.8333, 0.3735], ["Ga", 0.0, 0.0, 0.3735], ["Ga", 0.1667, 0.3333, 0.3735], ["Ga", 0.3333, 0.6667, 0.3735], ["Ga", 0.3333, 0.1667, 0.3735], ["Ga", 0.5, 0.5, 0.3735], ["Ga", 0.6667, 0.8333, 0.3735], ["Ga", 0.5, 0.0, 0.3735], ["Ga", 0.6667, 0.3333, 0.3735], ["Ga", 0.8333, 0.6667, 0.3735], ["Ga", 0.8333, 0.1667, 0.3735], ["N", 0.1667, 0.6667, 0.36], ["N", 0.3333, 1.0, 0.36], ["N", 0.1667, 0.1667, 0.36], ["N", 0.3333, 0.5, 0.36], ["N", 0.5, 0.8333, 0.36], ["N", 0.5, 0.3333, 0.36], ["N", 0.6667, 0.6667, 0.36], ["N", 0.8333, 1.0, 0.36], ["N", 0.6667, 0.1667, 0.36], ["N", 0.8333, 0.5, 0.36], ["N", 0.0, 0.8333, 0.36], ["N", 1.0, 0.3333, 0.36], ["H", 0.3333, 1.0, 0.3384], ["H", 0.1667, 0.1667, 0.3384], ["H", 0.3333, 0.5, 0.3384], ["H", 0.5, 0.8333, 0.3384], ["H", 0.6667, 0.6667, 0.3384], ["H", 0.6667, 0.1667, 0.3384], ["H", 0.8333, 0.5, 0.3384], ["H", 0.0, 0.8333, 0.3384], ["H", 1.0, 0.3333, 0.3384], ["Ga", 0.0019, 0.5036, 0.0008], ["Ga", 0.1676, 0.8364, 0.0014], ["Ga", 0.0049, 0.0018, 0.0002], ["Ga", 0.169, 0.3323, 0.9996], ["Ga", 0.3341, 0.6697, 0.0007], ["Ga", 0.3341, 0.168, 0.0011], ["Ga", 0.4975, 0.5026, 0.9996], ["Ga", 0.6703, 0.8335, 0.0008], ["Ga", 0.4971, 0.9956, 0.002], ["Ga", 0.6632, 0.3279, 0.9998], ["Ga", 0.8354, 0.6677, 0.9997], ["Ga", 0.8381, 0.168, 0.9992], ["N", 0.1689, 0.6702, 0.0143], ["N", 0.3349, 0.0015, 0.0147], ["N", 0.1682, 0.1679, 0.0144], ["N", 0.3311, 0.5015, 0.0138], ["N", 0.5033, 0.8322, 0.0142], ["N", 0.501, 0.3359, 0.0131], ["N", 0.6679, 0.6651, 0.0135], ["N", 0.8379, 0.0036, 0.0133], ["N", 0.6689, 0.1637, 0.0133], ["N", 0.8299, 0.4972, 0.0129], ["N", 0.9998, 0.8334, 0.0143], ["N", 0.0016, 0.335, 0.0126], ["Ga", 0.1673, 0.6674, 0.0551], ["Ga", 0.3332, 0.0002, 0.0554], ["Ga", 0.1666, 0.1668, 0.0551], ["Ga", 0.3328, 0.5, 0.0547], ["Ga", 0.5005, 0.8328, 0.0552], ["Ga", 0.5003, 0.3341, 0.0545], ["Ga", 0.6669, 0.666, 0.0546], ["Ga", 0.8343, 0.0009, 0.0546], ["Ga", 0.6675, 0.1664, 0.0547], ["Ga", 0.8325, 0.4998, 0.0545], ["Ga", 0.9997, 0.8334, 0.0551], ["Ga", 0.0003, 0.3334, 0.0544], ["N", 0.0, 0.5, 0.0684], ["N", 0.1667, 0.8333, 0.0684], ["N", 0.0, 0.0, 0.0684], ["N", 0.1667, 0.3333, 0.0684], ["N", 0.3333, 0.6667, 0.0684], ["N", 0.3333, 0.1667, 0.0684], ["N", 0.5, 0.5, 0.0684], ["N", 0.6667, 0.8333, 0.0684], ["N", 0.5, 0.0, 0.0684], ["N", 0.6667, 0.3333, 0.0684], ["N", 0.8333, 0.6667, 0.0684], ["N", 0.8333, 0.1667, 0.0684], ["Ga", 0.0, 0.5, 0.1098], ["Ga", 0.1667, 0.8333, 0.1098], ["Ga", 0.0, 0.0, 0.1098], ["Ga", 0.1667, 0.3333, 0.1098], ["Ga", 0.3333, 0.6667, 0.1098], ["Ga", 0.3333, 0.1667, 0.1098], ["Ga", 0.5, 0.5, 0.1098], ["Ga", 0.6667, 0.8333, 0.1098], ["Ga", 0.5, 0.0, 0.1098], ["Ga", 0.6667, 0.3333, 0.1098], ["Ga", 0.8333, 0.6667, 0.1098], ["Ga", 0.8333, 0.1667, 0.1098], ["N", 0.1667, 0.6667, 0.1233], ["N", 0.3333, 1.0, 0.1233], ["N", 0.1667, 0.1667, 0.1233], ["N", 0.3333, 0.5, 0.1233], ["N", 0.5, 0.8333, 0.1233], ["N", 0.5, 0.3333, 0.1233], ["N", 0.6667, 0.6667, 0.1233], ["N", 0.8333, 1.0, 0.1233], ["N", 0.6667, 0.1667, 0.1233], ["N", 0.8333, 0.5, 0.1233], ["N", 0.0, 0.8333, 0.1233], ["N", 1.0, 0.3333, 0.1233], ["Ga", 0.1667, 0.6667, 0.1647], ["Ga", 0.3333, 1.0, 0.1647], ["Ga", 0.1667, 0.1667, 0.1647], ["Ga", 0.3333, 0.5, 0.1647], ["Ga", 0.5, 0.8333, 0.1647], ["Ga", 0.5, 0.3333, 0.1647], ["Ga", 0.6667, 0.6667, 0.1647], ["Ga", 0.8333, 1.0, 0.1647], ["Ga", 0.6667, 0.1667, 0.1647], ["Ga", 0.8333, 0.5, 0.1647], ["Ga", 0.0, 0.8333, 0.1647], ["Ga", 1.0, 0.3333, 0.1647], ["N", 0.0, 0.5, 0.1782], ["N", 0.1667, 0.8333, 0.1782], ["N", 0.0, 0.0, 0.1782], ["N", 0.1667, 0.3333, 0.1782], ["N", 0.3333, 0.6667, 0.1782], ["N", 0.3333, 0.1667, 0.1782], ["N", 0.5, 0.5, 0.1782], ["N", 0.6667, 0.8333, 0.1782], ["N", 0.5, 0.0, 0.1782], ["N", 0.6667, 0.3333, 0.1782], ["N", 0.8333, 0.6667, 0.1782], ["N", 0.8333, 0.1667, 0.1782], ["Ga", 0.0, 0.5, 0.2196], ["Ga", 0.1667, 0.8333, 0.2196], ["Ga", 0.0, 0.0, 0.2196], ["Ga", 0.1667, 0.3333, 0.2196], ["Ga", 0.3333, 0.6667, 0.2196], ["Ga", 0.3333, 0.1667, 0.2196], ["Ga", 0.5, 0.5, 0.2196], ["Ga", 0.6667, 0.8333, 0.2196], ["Ga", 0.5, 0.0, 0.2196], ["Ga", 0.6667, 0.3333, 0.2196], ["Ga", 0.8333, 0.6667, 0.2196], ["Ga", 0.8333, 0.1667, 0.2196], ["N", 0.1667, 0.6667, 0.2331], ["N", 0.3333, 1.0, 0.2331], ["N", 0.1667, 0.1667, 0.2331], ["N", 0.3333, 0.5, 0.2331], ["N", 0.5, 0.8333, 0.2331], ["N", 0.5, 0.3333, 0.2331], ["N", 0.6667, 0.6667, 0.2331], ["N", 0.8333, 1.0, 0.2331], ["N", 0.6667, 0.1667, 0.2331], ["N", 0.8333, 0.5, 0.2331], ["N", 0.0, 0.8333, 0.2331], ["N", 1.0, 0.3333, 0.2331], ["H", 0.3333, 1.0, 0.2547], ["H", 0.1667, 0.1667, 0.2547], ["H", 0.3333, 0.5, 0.2547], ["H", 0.5, 0.8333, 0.2547], ["H", 0.6667, 0.6667, 0.2547], ["H", 0.6667, 0.1667, 0.2547], ["H", 0.8333, 0.5, 0.2547], ["H", 0.0, 0.8333, 0.2547], ["H", 1.0, 0.3333, 0.2547], ["O", 0.2117, 0.0565, 0.8577], ["Ta", 0.3837, 0.8317, 0.9308], ["O", 0.4112, 0.4468, 0.9097], ["O", 0.5166, 0.0174, 0.6326], ["Ta", 0.3844, 0.1379, 0.8373], ["Ta", 0.3858, 0.0397, 0.7748], ["O", 0.0562, 0.0212, 0.7357], ["O", 0.3191, 0.1471, 0.9629], ["Ta", 0.144, 0.9567, 0.6577], ["O", 0.5232, 0.6605, 0.814], ["O", 0.7443, 0.8996, 0.7912], ["O", 0.6725, 0.3518, 0.6327], ["Ta", 0.3151, 0.3125, 0.6495], ["O", 0.5961, 0.7217, 0.732], ["Pr", 0.5095, 0.7717, 0.7705], ["O", 0.6675, 0.4996, 0.7918], ["O", 0.1834, 0.9361, 0.7754], ["Pr", 0.4745, 0.5474, 0.8631], ["Pr", 0.724, 0.1122, 0.87], ["O", 0.1518, 0.2113, 0.8006], ["O", 0.3227, 0.16, 0.6321], ["O", 0.043, 0.3457, 0.7428], ["O", 0.8621, 0.3346, 0.8524], ["Pr", 0.1263, 0.5108, 0.6621], ["O", 0.0237, 0.8275, 0.6818], ["O", 0.9693, 0.5149, 0.6301], ["Ta", 0.7044, 0.8377, 0.8292], ["O", 0.0207, 0.8512, 0.9194], ["O", 0.9926, 0.8441, 0.8183], ["O", 0.7036, 0.8382, 0.963], ["O", 0.3269, 0.9781, 0.9189], ["Ta", 0.794, 0.5078, 0.6544], ["O", 0.3008, 0.5361, 0.7667], ["Pr", 0.0575, 0.4879, 0.8785], ["O", 0.877, 0.0121, 0.9184], ["O", 0.3132, 0.9899, 0.6784], ["Ta", 0.1662, 0.5536, 0.7446], ["O", 0.8997, 0.7314, 0.758], ["O", 0.3804, 0.0786, 0.7362], ["O", 0.5675, 0.9727, 0.9155], ["Ta", 0.1997, 0.0174, 0.9369], ["O", 0.8217, 0.9651, 0.6784], ["Pr", 0.3942, 0.4052, 0.7907], ["O", 0.9748, 0.2345, 0.892], ["Ta", 0.4937, 0.0084, 0.6715], ["O", 0.1609, 0.8502, 0.6295], ["Ta", 0.8179, 0.5428, 0.7676], ["O", 0.0031, 0.2673, 0.6836], ["Pr", 0.9909, 0.9882, 0.7838], ["O", 0.3415, 0.6856, 0.9614], ["O", 0.1751, 0.3278, 0.9609], ["O", 0.1853, 0.7107, 0.9171], ["Ta", 0.0348, 0.2074, 0.9271], ["O", 0.7078, 0.2461, 0.9102], ["O", 0.1458, 0.133, 0.673], ["Pr", 0.635, 0.7332, 0.6889], ["O", 0.4601, 0.4596, 0.6302], ["O", 0.3389, 0.9654, 0.8182], ["Ta", 0.0171, 0.671, 0.9373], ["O", 0.5947, 0.8899, 0.8489], ["O", 0.8392, 0.174, 0.9577], ["O", 0.4099, 0.6896, 0.9123], ["O", 0.1609, 0.1503, 0.9152], ["O", 0.0203, 0.0038, 0.9613], ["Pr", 0.7604, 0.4629, 0.839], ["Pr", 0.6426, 0.4618, 0.921], ["O", 0.6746, 0.5203, 0.681], ["O", 0.8928, 0.5527, 0.9111], ["O", 0.2267, 0.4591, 0.856], ["O", 0.3859, 0.3216, 0.839], ["O", 0.6392, 0.2819, 0.9614], ["O", 0.1612, 0.3244, 0.6331], ["O", 0.0104, 0.998, 0.6319], ["Pr", 0.1643, 0.2433, 0.723], ["O", 0.2251, 0.5843, 0.7075], ["Pr", 0.8523, 0.3203, 0.7172], ["O", 0.8236, 0.6635, 0.6319], ["Pr", 0.1067, 0.8394, 0.7307], ["O", 0.6212, 0.1704, 0.6905], ["O", 0.5479, 0.1742, 0.8544], ["Pr", 0.5133, 0.305, 0.715], ["O", 0.1517, 0.4237, 0.9195], ["O", 0.5108, 0.8626, 0.6832], ["O", 0.4923, 0.98, 0.9629], ["O", 0.4442, 0.207, 0.7962], ["Pr", 0.965, 0.8351, 0.866], ["Pr", 0.1274, 0.2206, 0.848], ["O", 0.3663, 0.3711, 0.6858], ["O", 0.8593, 0.6882, 0.9604], ["Ta", 0.8346, 0.8445, 0.9373], ["Ta", 0.3367, 0.5138, 0.9356], ["O", 0.1666, 0.8493, 0.9624], ["O", 0.8792, 0.9991, 0.8451], ["O", 0.0037, 0.6489, 0.8538], ["O", 0.6192, 0.4535, 0.8758], ["O", 0.733, 0.7047, 0.8494], ["O", 0.3064, 0.6412, 0.6329], ["O", 0.8555, 0.1466, 0.631], ["O", 0.7307, 0.7094, 0.9114], ["O", 0.9057, 0.4791, 0.6816], ["Ta", 0.954, 0.1118, 0.6591], ["Ta", 0.6627, 0.141, 0.9416], ["O", 0.3747, 0.3316, 0.745], ["O", 0.4765, 0.5118, 0.9615], ["O", 0.7093, 0.3857, 0.7419], ["O", 0.9839, 0.5499, 0.7398], ["O", 0.9242, 0.528, 0.7963], ["Pr", 0.1249, 0.7498, 0.8098], ["O", 0.2368, 0.7383, 0.7605], ["O", 0.5172, 0.985, 0.773], ["O", 0.0084, 0.5404, 0.9633]]}, "definitions": "The barrier for holes is the channel's valence edge less the insulator's, and that for electrons is the insulator's conduction edge less the channel's. By our own rule, the glass's valence edge passes over one filled level for every 20 anions, which in oxides usually puts it 0.2 to 0.7 eV under the highest, and with nitrogen can put it further. Its conduction edge passes over up to as many empty levels that are spread over fewer than ten atoms.", "run_times": ["r²SCAN and HSE06 on the channel's crystal in our DFT code (4 atoms): 11 s on 16 vCPUs (Intel Xeon).", "melt, quench and vibrations of the glass with PET-MAD, 6 runs (96 atoms): 1,605 to 1,787 s each on 4 vCPUs (AMD EPYC).", "r²SCAN relaxation of the glass in our DFT code, 6 runs (96 atoms): 270 to 1,523 s each on 16 vCPUs (Intel Xeon).", "levels of the glass in our DFT code, once with HSE06 and twice with dielectric-dependent PBE0, 6 runs (96 atoms): 278 to 512 s each on 16 vCPUs (Intel Xeon).", "melt and quench of the insulator on the channel with PET-MAD, 10 runs (279 atoms): 1,014 to 1,425 s each on 16 vCPUs (AMD EPYC).", "r²SCAN relaxation of the stack in our DFT code, 10 runs (369 atoms): 547 to 2,892 s each on 16 vCPUs (Intel Xeon)."]}